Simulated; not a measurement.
{"material": "amorphous Si₅₃Ge₄₇ oxide", "family": "silicate glasses and oxynitrides", "design": {"base": "Si", "second": "Ge", "second_percent": 47, "third": null, "third_percent": 0, "fourth": null, "fourth_percent": 0, "nitrogen": 0}, "nominal_atomic_percent": {"Ge": 15.67, "O": 66.67, "Si": 17.67}, "method": "One cell of this glass, which learned potentials quenched from the melt and DFT then relaxed. One cell's values scatter about the glass's. Springs kept the hot anions from pairing. So fast a quench leaves more disorder than a real glass has, and the composition may really crystallise or unmix. VASP then calculated the cells in r²SCAN+rVV10 at one k-point, without spin. A cell counts as relaxed if no force is over 0.15 eV/Å. A learned potential proposes how the ions follow a strain or a field, and directions in which it slides are pinned. That can leave one cell's modulus a fifth too high. The moduli are Voigt's averages, an upper bound. Neighbours are counted within 1.32 times the cation's usual distance to its three nearest anions, and their means are over the cations. The mean bond length averages each kind of bond's median. The formation energy is from the elements' crystals and molecules, whose runs had their own cutoff and k-meshes, with no correction. The electrons' responses are plain r²SCAN's. The spectrum is of independent electrons on a finer mesh, with the empty bands raised by HSE06's shift. Tauc's line is fitted where α is 30,000 to 200,000 per cm, and no gap is given where it ends well below the cells' lowest transitions. The index is at 633 nm, from ε∞ in a finite field, with that spectrum's dispersion.", "check_against_measurements": {"summary": "Against measurements on dense films and bulk glasses of oxides and oxynitrides, this method's mean error, and its root-mean-square error in a change, were: density 1% low and 5% (45 cases); Young's modulus 18% low and 21% (29 cases); index 1% high and 3% (34 cases); dielectric constant κ 3% low and 37% (76 cases); Tauc gap 13% low and 23% (31 cases, and 1 with no value). Over amorphous materials of all sorts, they were 1% high and 2% for 50 bond lengths, and 1% high and 13% for 53 coordination numbers. No formation energy or thermal conductivity was compared.", "properties": {"density": {"bar": "met", "least_change_taken_as_resolved": "12%"}, "Young's modulus": {"bar": "missed, with an error in a change of 21% (23% among films), against a bar of 11% and 64% for predicting no change", "least_change_taken_as_resolved": "26%"}, "refractive index": {"bar": "missed, with an error in a change of 4.1% among films, against a bar of 3.5% and 19% for predicting no change", "least_change_taken_as_resolved": "7%"}, "dielectric constant κ": {"bar": "missed, with an error in a change of 37% (45% among films), against a bar of 15% and 90% for predicting no change", "least_change_taken_as_resolved": "57%"}, "Tauc gap": {"bar": "missed, with an error in a change of 23%, against a bar of 9% and 39% for predicting no change", "least_change_taken_as_resolved": "26%"}, "mean bond length": {"bar": "missed, with an error in a change of 2.7% among films, against a bar of 2% and 22% for predicting no change", "least_change_taken_as_resolved": "4%"}, "mean coordination number": {"bar": "missed, with an error in a change of 13% (15% among films), against a bar of 10% and 69% for predicting no change", "least_change_taken_as_resolved": "17%"}}}, "atoms_in_the_cell": {"Ge": 16, "O": 68, "Si": 18}, "density_g_per_cm3": 2.929, "youngs_modulus_gpa": 54.203, "mean_coordination": 4.029, "mean_bond_length_angstrom": 1.682, "formation_energy_ev_per_atom": -2.353, "static_dielectric_constant": 4.572, "refractive_index": 1.538, "tauc_gap_ev": 5.929, "bulk_modulus_gpa": 32.172, "shear_modulus_gpa": 22.229, "electronic_dielectric_constant": 2.332, "hse06_gap_between_levels_at_gamma_ev": 5.531, "failures": [], "structure_from_the_learned_potential": {"cubic_cell_side_angstrom": 11.663, "positions_angstrom": {"Ge": [[1.709, 4.512, 10.603], [11.247, 2.139, 10.542], [3.227, 0.977, 0.6], [5.22, 6.889, 4.814], [5.87, 10.056, 8.684], [4.066, 9.39, 6.306], [6.824, 1.112, 7.112], [9.968, 10.972, 0.321], [5.125, 10.627, 1.851], [5.334, 3.701, 7.461], [10.34, 7.029, 11.076], [10.001, 7.49, 7.299], [10.907, 9.751, 5.106], [0.447, 4.551, 4.079], [0.173, 9.223, 1.998], [9.471, 2.732, 8.048]], "O": [[10.358, 8.243, 5.781], [10.284, 9.375, 1.129], [8.717, 6.294, 7.255], [2.78, 0.687, 10.582], [10.801, 1.919, 8.874], [10.042, 3.113, 11.355], [10.24, 5.512, 10.187], [10.776, 0.172, 1.863], [3.961, 3.732, 6.399], [1.31, 4.798, 8.941], [8.091, 4.891, 11.589], [5.684, 3.214, 10.873], [11.514, 0.493, 11.248], [0.253, 9.446, 3.726], [9.556, 10.34, 10.368], [11.44, 6.643, 7.808], [8.843, 7.819, 10.755], [6.162, 6.856, 3.387], [8.493, 1.567, 7.232], [3.397, 4.446, 10.952], [9.324, 8.734, 8.316], [7.076, 9.349, 9.708], [0.019, 8.08, 10.618], [7.948, 11.608, 2.779], [4.811, 4.703, 8.761], [5.397, 8.927, 2.001], [11.159, 5.592, 5.171], [1.936, 4.037, 4.8], [1.101, 2.909, 10.898], [0.184, 10.763, 6.213], [4.315, 2.208, 1.173], [5.691, 5.84, 10.931], [3.95, 5.72, 4.735], [4.478, 11.021, 5.85], [10.571, 6.489, 1.064], [1.174, 5.76, 0.011], [8.704, 0.51, 0.294], [8.595, 3.674, 9.237], [3.662, 11.01, 1.051], [5.055, 8.879, 7.659], [6.342, 11.245, 0.77], [1.161, 10.43, 1.194], [0.447, 9.366, 8.374], [6.947, 2.068, 1.393], [4.548, 10.819, 9.523], [8.528, 4.941, 5.065], [6.902, 4.239, 6.909], [10.727, 3.415, 4.187], [5.062, 11.586, 3.327], [2.203, 5.838, 6.745], [1.708, 1.336, 1.438], [0.787, 5.13, 2.497], [5.985, 4.461, 1.445], [5.657, 2.076, 7.983], [7.119, 7.008, 1.134], [1.993, 7.324, 8.978], [4.425, 8.42, 4.924], [2.169, 11.325, 8.205], [6.439, 6.608, 6.022], [2.238, 9.657, 10.225], [6.814, 11.162, 7.735], [10.164, 3.729, 6.814], [6.831, 10.298, 4.768], [7.91, 8.911, 2.878], [1.05, 7.719, 1.816], [2.354, 9.294, 6.555], [6.329, 1.135, 5.419], [9.456, 10.507, 4.543]], "Si": [[10.03, 4.386, 5.343], [6.736, 5.585, 0.488], [8.694, 9.106, 9.767], [0.495, 6.259, 1.39], [9.214, 4.31, 10.607], [6.677, 7.975, 2.35], [4.886, 4.555, 10.353], [1.302, 6.162, 8.058], [0.547, 0.267, 1.167], [1.282, 10.262, 7.311], [8.089, 10.299, 3.735], [7.502, 0.557, 1.346], [3.003, 4.852, 5.718], [7.634, 5.559, 6.298], [1.173, 8.587, 9.608], [2.941, 11.025, 9.643], [5.666, 11.435, 4.822], [5.728, 2.961, 0.831]]}}, "structure_relaxed_by_dft": {"cubic_cell_side_angstrom": 11.603, "positions_angstrom": {"Ge": [[1.724, 4.503, 10.539], [11.212, 2.13, 10.498], [3.195, 1.012, 0.605], [5.161, 6.821, 4.777], [5.82, 9.976, 8.649], [4.006, 9.331, 6.276], [6.793, 1.072, 7.106], [9.909, 10.903, 0.322], [5.087, 10.6, 1.852], [5.324, 3.648, 7.415], [10.308, 6.982, 11.034], [9.95, 7.44, 7.236], [10.847, 9.739, 5.095], [0.434, 4.457, 4.028], [0.179, 9.159, 2.004], [9.424, 2.722, 8.005]], "O": [[10.325, 8.197, 5.721], [10.23, 9.301, 1.127], [8.659, 6.25, 7.182], [2.751, 0.73, 10.526], [10.79, 1.939, 8.817], [9.996, 3.08, 11.326], [10.243, 5.458, 10.144], [10.709, 0.159, 1.873], [3.965, 3.693, 6.336], [1.323, 4.753, 8.871], [8.078, 4.89, 11.553], [5.688, 3.229, 10.802], [11.467, 0.479, 11.188], [0.262, 9.455, 3.721], [9.496, 10.269, 10.311], [11.38, 6.582, 7.744], [8.799, 7.734, 10.679], [6.205, 6.849, 3.42], [8.469, 1.494, 7.252], [3.413, 4.457, 10.88], [9.259, 8.679, 8.247], [7.02, 9.26, 9.674], [0.041, 8.046, 10.596], [7.902, 11.6, 2.785], [4.821, 4.708, 8.678], [5.369, 8.902, 2.037], [11.081, 5.536, 5.083], [1.902, 3.939, 4.789], [1.12, 2.906, 10.878], [0.161, 10.766, 6.201], [4.282, 2.248, 1.163], [5.701, 5.859, 10.841], [3.891, 5.654, 4.623], [4.424, 10.968, 5.836], [10.529, 6.43, 1.085], [1.204, 5.765, 0.0], [8.662, 0.523, 0.281], [8.551, 3.662, 9.201], [3.632, 10.974, 1.03], [4.973, 8.804, 7.642], [6.312, 11.206, 0.77], [1.16, 10.361, 1.182], [0.424, 9.329, 8.346], [6.912, 2.099, 1.392], [4.538, 10.809, 9.485], [8.441, 4.908, 4.981], [6.921, 4.123, 6.876], [10.639, 3.341, 4.118], [5.009, 11.579, 3.314], [2.212, 5.801, 6.677], [1.686, 1.338, 1.475], [0.82, 5.027, 2.451], [5.943, 4.498, 1.434], [5.61, 2.024, 7.983], [7.097, 7.025, 1.128], [1.989, 7.287, 8.917], [4.359, 8.349, 4.898], [2.157, 11.292, 8.164], [6.308, 6.467, 6.039], [2.24, 9.622, 10.175], [6.783, 11.039, 7.668], [10.072, 3.703, 6.737], [6.76, 10.247, 4.737], [7.906, 8.91, 2.86], [1.059, 7.65, 1.878], [2.292, 9.247, 6.514], [6.291, 1.145, 5.413], [9.384, 10.504, 4.578]], "Si": [[9.939, 4.336, 5.254], [6.723, 5.605, 0.48], [8.639, 9.034, 9.706], [0.518, 6.202, 1.396], [9.186, 4.285, 10.569], [6.669, 7.969, 2.36], [4.896, 4.571, 10.27], [1.308, 6.122, 7.99], [0.54, 0.257, 1.176], [1.252, 10.238, 7.287], [8.043, 10.289, 3.734], [7.468, 0.59, 1.341], [2.983, 4.789, 5.653], [7.574, 5.484, 6.253], [1.177, 8.548, 9.565], [2.929, 10.998, 9.6], [5.607, 11.399, 4.808], [5.699, 2.992, 0.826]]}}, "run_times": ["melt and quench on the learned potential PET-MAD-S 1.6 (with VASP's single points, to correct its pressure), 6 runs (102 atoms): 4,072 to 15,612 s each on 4 vCPUs (AMD EPYC, Intel Xeon).", "r²SCAN+rVV10 relaxation in VASP, 6 runs (102 atoms): 857 to 1,751 s each on 16 vCPUs (AMD EPYC, Intel Xeon).", "r²SCAN response to a field in VASP, 4 runs (102 atoms): 2,394 to 3,246 s each on 16 vCPUs (AMD EPYC, Intel Xeon).", "r²SCAN+rVV10 force constants in VASP, 4 runs (102 atoms): 1,439 to 2,217 s each on 16 vCPUs (AMD EPYC, Intel Xeon).", "r²SCAN+rVV10 elastic constants in VASP, 6 runs (102 atoms): 2,041 to 5,028 s each on 16 vCPUs (AMD EPYC, Intel Xeon).", "HSE06 levels in VASP, 4 runs (102 atoms): 283 to 403 s each on 16 vCPUs (AMD EPYC).", "r²SCAN optical spectrum in VASP, 4 runs (102 atoms): 934 to 1,272 s each on 16 vCPUs (AMD EPYC).", "r²SCAN response to a field in VASP (again, by damped steps, as the Born charges had missed their sum rule) (102 atoms): 5,332 s on 16 vCPUs (AMD EPYC)."]}